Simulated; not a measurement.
{"formula": "Ba3MnFe2O8", "space_group": "P-3m1", "property": "orbital make-up of the electronic states", "method": {"name": "r²SCAN+U (U = 1.7 eV on Mn and 2.5 eV on Fe), with Löwdin's projections of the states", "program": "our DFT code", "known_error": "In our tests on eleven compounds of Cr to Ni, VASP's U, which acts on other orbitals than our DFT code's, gave the d states 1 to 9 points more of the valence edge, in one made the lowest empty state another band's, and moved the d states' centre up by up to 0.4 eV and the anion's p down by up to 0.6 in the five where those were compared, while another choice of orbitals often changes a share by 10 to 60% of itself."}, "notes": ["Our DFT code projects the states on free atoms' orbitals, made orthogonal by Löwdin's method, and our own script averages over energy, so counts and shares are approximate.", "A shell's centre is the mean energy of the middle 80% of its filled states, over all its element's atoms, and its marks are the means around their 10% and 90% points. Its count includes its share of the bonds, so a formally empty shell has one too.", "What a shell has below the lowest energy that is counted, as in the 2s bands of N, O and F, is left out, so its count can be short.", "Energies are from the valence-band top, and states are counted down to −12 eV, or −17 for Ba 5p. A shell may have gaps between its marks, so its centre is a mean and needn't be a level. Weight in a distant band can pull a mark far out, and the centre too.", "The U lowers the filled states of the shell that it acts on and raises the empty ones, so these figures depend on its size.", "The shares of the highest filled and the lowest empty state are means over any states that are degenerate with them. Those within 0.3 eV can differ, since a flatter band nearby can outweigh that state.", "The rest of the states lies in shells that aren't named, such as most elements' outer s, or in no orbital, as between the atoms. Most metals' empty p shells aren't projected on, so their neighbours' counts and shares take in part of that weight.", "The empty d shell of Ba is projected on for the shares, and not for the counts.", "The d shell of Ba is wide enough to take in part of the neighbours' states, so its weight in the filled states can be too high.", "These states are calculated without spin–orbit coupling, which would split Ba 5p.", "The remaining notes are on the crystal's structure and ground state.", "In our tests on oxides, the gap in r²SCAN with a U missed measured ones by 0.5 eV on average, and was about as often too wide as too narrow.", "r²SCAN+U can choose the wrong magnetic order, or give one to a crystal that really has none."], "structure": {"cell": {"a": 5.696, "c": 7.387}, "sites": [["Ba", "1a", 0, 0, 0], ["Ba", "2d", "1/3", "2/3", 0.341], ["Mn", "1b", 0, 0, 0.5], ["Fe", "2d", "1/3", "2/3", 0.7667], ["O", "2d", "1/3", "2/3", 0.0065], ["O", "6i", 0.1588, 0.8412, 0.6602]], "relaxed_in": "r²SCAN+U (U = 1.7 eV on Mn and 2.5 eV on Fe)", "starting_structure": "a calculated one from the Alexandria database"}, "values": {"filled_shells": {"Ba 5p": {"electrons_per_atom": 5.9, "centre_eV": -10.99, "lower_mark_eV": -11.6, "upper_mark_eV": -9.7}, "Mn 3d": {"electrons_per_atom": 4.8, "centre_eV": -4.08, "lower_mark_eV": -5.6, "upper_mark_eV": -1.3}, "Fe 3d": {"electrons_per_atom": 5.8, "centre_eV": -5.05, "lower_mark_eV": -6.5, "upper_mark_eV": -1.3}, "O 2p": {"electrons_per_atom": 5.2, "centre_eV": -2.29, "lower_mark_eV": -5.2, "upper_mark_eV": -0.6}}, "shares_within_0.3_eV_of_the_valence_band_top_percent": {"O 2p": 77, "Fe 3d": 16, "Ba 5d": 2, "Mn 3d": 1, "the rest": 4}, "shares_within_0.3_eV_of_the_conduction_band_bottom_percent": {"O 2p": 46, "Mn 3d": 39, "Fe 3d": 5, "Ba 5d": 2, "the rest": 8}, "shares_of_the_highest_filled_state_percent": {"O 2p": 77, "Fe 3d": 17, "Ba 5d": 2, "the rest": 4}, "shares_of_the_lowest_empty_state_percent": {"O 2p": 45, "Mn 3d": 39, "Fe 3d": 5, "Ba 5d": 2, "the rest": 9}}, "ground_state": {"method": "r²SCAN+U", "program": "our DFT code", "energy_above_hull_meV_per_atom": 81, "magnetic_order": "antiferromagnetic"}, "notes_on_the_results": {"notes": ["The highest energy at which Ba 5p holds most of the states is −10.45 eV, and the next band begins 3.65 eV above that."]}, "run_times": {"this_property": ["Our DFT code, r²SCAN+U single point with density of states, 2 runs (28 atoms, 75 k-points, 484-point k-mesh for the density of states, spin-polarised): 46 to 52 s each on 16 vCPUs (AMD EPYC).", "Of these, the runs added for the analysis of the shells (methods run: r²SCAN+U) used 12 vCPU-minutes.", "Of these, the runs added for the analysis of the band edges (methods run: r²SCAN+U) used 14 vCPU-minutes.", "A calculation may also rest on runs that weren't added for it."]}}